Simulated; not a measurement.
{"formula": "Cd2Re2O7", "space_group": "Fd-3m", "property": "orbital make-up of the electronic states", "method": {"name": "r²SCAN, with Löwdin's projections of the states", "program": "our DFT code", "known_error": "In our tests on 61 crystals, our DFT code and VASP agreed within 0.05 eV on a centre and 1 point on a share nine times in ten, but another choice of orbitals often changes a share by 10 to 60% of itself, and typically moves a centre by 0.1 eV, or by 0.3 for an early metal's d and 0.7 for a metal's p."}, "notes": ["Our DFT code projects the states on free atoms' orbitals, made orthogonal by Löwdin's method, and our own script averages over energy, so counts and shares are approximate.", "A shell's centre is the mean energy of the middle 80% of its filled states, over all its element's atoms, and its marks are the means around their 10% and 90% points. Its count includes its share of the bonds, so a formally empty shell has one too.", "What a shell has below the lowest energy that is counted, as in the 2s bands of N, O and F, is left out, so its count can be short.", "In our tests against measurement (in arXiv:1505.05245 and arXiv:2007.11150), r²SCAN put the d states of Zn and Cd 1.6 to 3.2 eV too high.", "Energies are from the Fermi level, and states are counted down to −12 eV, or −17 for Cd 4d. A shell may have gaps between its marks, so its centre is a mean and needn't be a level. Weight in a distant band can pull a mark far out, and the centre too.", "Densities of states are of both spins, and are converged to about 5%, except beside narrow peaks and in dips. Those at the Fermi level are averaged over about 0.1 eV, so beside a steep edge they take in its tail.", "The rest of the states lies in shells that aren't named, such as most elements' outer s, or in no orbital, as between the atoms. Most metals' empty p shells aren't projected on, so their neighbours' counts and shares take in part of that weight.", "These states are calculated without spin–orbit coupling, which would split Re 5d.", "The remaining notes are on the crystal's structure and ground state.", "Without a U, r²SCAN can turn an insulating oxide or halide with moments into a metal.", "The magnetic orders were compared without spin–orbit coupling, which is strong on Re, and can change which is lowest.", "r²SCAN can give a metal moments that are too large, or that the real one lacks, and can choose the wrong order."], "caution": "The crystal's structure or ground state is in some doubt; see the notes after the results.", "values": {"filled_shells": {"Cd 4d": {"electrons_per_atom": 9.9, "centre_eV": -8.24, "lower_mark_eV": -8.7, "upper_mark_eV": -6.9}, "Re 5d": {"electrons_per_atom": 4.3, "centre_eV": -4.96, "lower_mark_eV": -8.6, "upper_mark_eV": -0.4}, "O 2p": {"electrons_per_atom": 5.0, "centre_eV": -4.91, "lower_mark_eV": -8.2, "upper_mark_eV": -2.7}}, "states_at_the_fermi_level_per_eV_per_atom": 0.23, "mean_states_per_eV_per_atom_in_ranges_from_the_fermi_level": {"−1.5 to 0 eV": 0.24, "−0.3 to 0 eV": 0.3, "0 to 0.3 eV": 0.15, "0 to 1.5 eV": 0.34}, "shares_at_the_fermi_level_percent": {"Re 5d": 58, "O 2p": 35, "the rest": 7}, "states_at_the_fermi_level_per_eV_per_atom_of_its_element": {"Cd 4d": 0.005, "Re 5d": 0.72, "O 2p": 0.13}}, "structure": {"origin_choice": 2, "cell": {"a": 10.232}, "sites": [["Cd", "16c", 0, 0, 0], ["Re", "16d", 0.5, 0.5, 0.5], ["O", "8a", 0.125, 0.125, 0.125], ["O", "48f", 0.4319, 0.125, 0.125]], "relaxed_in": "r²SCAN", "starting_structure": "a measured one from the Crystallography Open Database"}, "ground_state": {"method": "r²SCAN", "program": "our DFT code", "energy_above_hull_meV_per_atom": 0, "magnetic_order": "antiferromagnetic"}, "notes_on_the_results": {"notes": ["Within 1.5 eV of the Fermi level the density of states, per eV and atom and averaged over about 0.1 eV, is highest (0.55) at −0.65 eV. It stays above half of that from −0.83 to −0.12 eV. Unaveraged, it is under 0.002, as in a gap or a very light band, from about −2.37 to −1.02 eV.", "The remaining notes are on the crystal's structure and ground state.", "The Re ions lie on a symmetry axis and, by a rough count from the net moment, may have their d level partly filled, and no run started from a Jahn–Teller distortion that alternates from ion to ion. So r²SCAN could have missed a gap that needs such a distortion, or an order of the orbitals or charges.", "In its magnetic order, a distortion shifts atoms by up to 0.05 Å, which is averaged out in the structure that is given."]}, "run_times": {"this_property": ["Our DFT code, r²SCAN single point with density of states (44 atoms, 6×6×6 k-mesh, 11×11×11 k-mesh for the density of states, spin-polarised): 12 min on 16 vCPUs (AMD EPYC)."]}}